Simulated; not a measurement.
{"material": "amorphous SiO₂/largely crystalline HfO₂ with an oxide layer of 75% Sn and 25% Tc", "family": "dipole layers between amorphous silica and largely crystalline hafnia", "design": {"dopant": "Tc", "codopant": "Sn", "share": 75}, "added_cations_1e14_per_cm2": {"Sn": 5.44, "Tc": 1.81}, "method": "Learned potentials made this structure. NEP89 quenched the two films, and PET-MAD relaxed them, and then, with every mass set to 25 u, melted the middle of the stack at 5000 K, held it at 3200 K for 4.5 ps, cooled it to 1400 K in 9 ps and then to 100 K, and relaxed it. r²SCAN at 500 eV (PAW, Γ point, dipole correction) then relaxed it for up to 12 steps, towards 0.12 eV/Å. Atoms tagged 0 stayed where the potentials put them, and those tagged 2 moved as one body. The undoped stacks' and crystalline oxides' values were calculated beforehand in the DFT code, with the same PAW files. A threshold shift is the vacuum step of a blank, which is the same stack with a layer of HfO₂, less this stack's. In trials with Tc alone, no chain of bonds joined the silica to the hafnia in 8 of 11 cells. The shift of such a cell is that of two separate faces with the oxide between them, and not of a bonded gate stack.", "check_against_measurements": "This method missed its check: for six elements, differences between mean shifts were 0.32 V off, where 0.25 was allowed and predicting no change gives 0.44. That supports a large change's direction, and not its size. The other quantities are unchecked. No measured shift was compared for Sn. No measured shift was compared for Tc.", "limits": "There is no silicon channel, gate metal or fixed charge, and the layer was put at the interface by hand. The potentials have no explicit long-range electrostatics. PET-MAD's energies favour large dipoles more than r²SCAN's do, so it probably exaggerates differences between layers. The slab's free faces can set its gap. The melt's height is fixed by an assumed volume for each oxide, which the added thickness mostly repeats.", "note": "This is one small glass. Its step scatters from glass to glass by 0.6 to 1.2 V, depending on the layer, so only the mean of many is a prediction. A state's shares are as the DFT code divides it among the atoms, and another division would give other shares.", "zero_of_the_shifts": "The blank only adds HfO₂ to HfO₂, which should shift nothing, yet its vacuum step lies 0.26 ± 0.05 V from that of the stack with no layer, for an unknown cause. So the zero of these shifts is unsure by about that much, and those from the blank were mostly more negative than the measured ones.", "threshold_shift_of_all_cells_V": {"mean": 0.016, "standard_error": 0.079, "cells": 110, "mean_from_the_stack_with_no_layer": 0.303}, "r2SCAN": {"vacuum_step_hafnia_less_silica_eV": -0.874, "slab_gap_eV": 1.111, "highest_filled_state_shares": {"O": 0.95, "Si": 0.0, "Hf": 0.05, "Sn": 0.0, "Tc": 0.0}, "lowest_empty_state_shares": {"O": 0.49, "Si": 0.01, "Hf": 0.01, "Sn": 0.0, "Tc": 0.49}, "threshold_shift_V": -0.786, "largest_force_left_eV_per_angstrom": 0.188, "dopants": {"Sn": {"effective_coordination_number": 4.87, "oxygen_bond_angstrom": 2.031, "share_of_its_oxygens_on_Si": 0.25, "share_of_its_oxygens_on_Hf": 0.71}, "Tc": {"effective_coordination_number": 3.87, "oxygen_bond_angstrom": 1.714, "share_of_its_oxygens_on_Si": 0.12, "share_of_its_oxygens_on_Hf": 0.25}}, "Si_O_Si_bridges": 43, "oxygens_on_one_Si": 10, "O_O_bonds": 0}, "structure_from_the_learned_potentials": {"cell_angstrom": [10.5, 10.5, 30.0], "elements": "O O O O O O Si O O O O Si O Si O O O O O O Si Si O O O Si O O Si Si O O Si O O O Si Si O O O Si O Si O Si O O O O O Si Si Si O O Si Si O Si O Si O Si O O O Si O O O Si O Hf Hf O O Hf O Hf Hf O O Hf O O Hf O O O O O Hf Hf Hf O O O O O O Hf O Hf O O O Hf O Hf O Hf Hf Hf O O Hf O O O O O O Hf O O O O O O O O Hf O O O Hf Hf O O Hf Hf O O O O O O Sn O Sn O Sn O O Tc O O O O Sn O Sn O Tc O O O Sn O O", "tags": "011100101001001010101011100101000010110010110100011001110010010011011101122211221122222221111111222122221222111221111121211112221121122121222111111111111111111111111111111", "positions_angstrom": [[5.513, 0.102, 5.538], [9.593, 0.959, 9.943], [7.866, 8.12, 11.175], [6.682, 6.134, 9.204], [1.048, 9.253, 6.301], [4.401, 6.578, 8.426], [4.366, 3.367, 9.682], [0.268, 1.223, 5.497], [8.15, 8.67, 14.504], [9.171, 1.807, 7.483], [7.974, 6.078, 5.369], [2.632, 10.444, 14.137], [6.774, 4.021, 6.347], [9.333, 6.546, 8.11], [0.389, 9.524, 10.838], [2.059, 8.61, 8.615], [10.01, 6.488, 12.085], [5.366, 3.629, 8.428], [9.412, 6.588, 9.698], [2.837, 3.448, 8.988], [5.582, 7.371, 9.134], [8.251, 4.642, 6.147], [7.51, 5.597, 11.498], [8.234, 3.546, 16.614], [8.869, 4.735, 19.042], [6.03, 10.327, 8.552], [4.247, 4.987, 6.384], [6.492, 10.329, 10.138], [10.263, 1.562, 8.635], [1.795, 8.927, 10.219], [8.074, 7.434, 7.556], [4.642, 2.486, 6.13], [9.298, 1.867, 5.863], [9.106, 3.44, 5.425], [2.879, 10.125, 10.562], [2.879, 0.58, 6.037], [7.223, 9.597, 11.413], [1.141, 6.216, 11.727], [4.71, 0.629, 8.011], [7.489, 8.835, 5.442], [5.253, 5.826, 13.133], [4.408, 0.924, 6.421], [1.828, 7.448, 10.908], [3.033, 1.12, 11.236], [7.22, 0.104, 7.498], [6.076, 5.724, 10.704], [5.75, 8.758, 8.315], [9.016, 5.047, 7.536], [2.831, 7.26, 6.481], [1.79, 2.137, 10.951], [0.045, 1.092, 12.613], [1.318, 0.357, 6.417], [1.547, 7.996, 7.208], [1.523, 3.444, 9.995], [5.02, 4.483, 10.733], [1.317, 4.824, 10.85], [7.268, 7.373, 6.122], [4.265, 6.544, 6.804], [6.511, 4.839, 18.408], [5.257, 3.793, 6.816], [1.049, 0.831, 7.954], [7.994, 4.768, 17.705], [5.643, 7.14, 6.162], [7.098, 10.354, 5.886], [4.304, 1.971, 10.586], [5.303, 7.23, 10.764], [0.276, 7.023, 7.49], [9.964, 0.268, 11.363], [2.457, 8.895, 13.657], [0.253, 3.071, 9.091], [8.124, 0.929, 5.225], [8.688, 6.702, 11.135], [9.104, 1.858, 20.913], [0.476, 1.867, 24.344], [0.477, 7.122, 24.343], [5.73, 3.02, 24.766], [9.333, 9.776, 21.08], [7.59, 1.581, 16.708], [9.231, 8.272, 24.767], [9.228, 9.707, 23.239], [7.545, 0.734, 20.527], [7.811, 7.368, 19.803], [2.222, 8.27, 24.769], [7.476, 7.123, 24.348], [7.476, 0.618, 22.758], [3.976, 0.618, 22.756], [2.227, 4.456, 23.246], [5.727, 8.271, 24.775], [9.227, 5.829, 24.716], [4.004, 4.135, 18.196], [4.8, 10.166, 18.572], [0.943, 2.805, 19.908], [9.499, 5.039, 15.292], [4.085, 0.22, 20.551], [5.944, 8.45, 19.369], [7.65, 9.762, 18.987], [7.48, 3.344, 22.951], [3.977, 5.869, 22.761], [0.48, 5.861, 22.763], [5.534, 7.523, 17.659], [0.478, 3.335, 22.954], [3.976, 7.12, 24.347], [5.724, 0.58, 24.713], [2.226, 9.705, 23.238], [0.25, 6.899, 19.532], [0.477, 8.585, 22.945], [2.23, 5.828, 24.717], [5.728, 4.46, 23.242], [1.227, 0.389, 14.931], [3.564, 6.721, 20.715], [9.19, 4.819, 21.275], [5.726, 9.708, 23.244], [9.231, 4.458, 23.245], [7.419, 5.495, 20.491], [1.051, 4.734, 18.102], [9.647, 0.819, 16.494], [0.335, 4.933, 20.16], [5.719, 1.604, 20.728], [2.225, 3.017, 24.774], [5.563, 2.084, 17.0], [3.977, 3.343, 22.957], [3.823, 8.615, 20.274], [10.175, 8.396, 17.532], [5.584, 2.991, 19.271], [8.008, 1.549, 14.704], [9.226, 0.577, 24.711], [3.978, 8.591, 22.958], [0.476, 0.611, 22.76], [5.477, 6.631, 20.351], [2.164, 10.48, 21.108], [7.476, 5.87, 22.763], [10.422, 3.406, 14.785], [1.18, 6.855, 17.632], [9.227, 3.019, 24.771], [5.725, 5.829, 24.716], [2.203, 5.082, 20.992], [7.477, 1.874, 24.34], [9.357, 8.63, 19.375], [7.476, 8.592, 22.957], [2.226, 0.575, 24.71], [3.976, 1.87, 24.342], [0.336, 0.964, 20.686], [2.236, 1.328, 17.299], [8.493, 10.409, 11.927], [1.85, 6.078, 13.17], [5.796, 3.259, 13.756], [1.971, 8.609, 16.557], [2.946, 6.625, 18.751], [0.714, 10.172, 17.018], [6.223, 9.676, 12.753], [4.182, 0.679, 17.02], [8.515, 5.971, 16.776], [4.434, 5.954, 17.447], [0.402, 6.451, 15.602], [3.059, 0.858, 12.849], [6.102, 4.838, 14.2], [0.232, 10.384, 18.984], [2.901, 6.199, 16.165], [6.481, 10.278, 15.967], [3.714, 1.97, 19.384], [2.057, 7.294, 14.73], [7.85, 5.207, 14.125], [9.981, 1.505, 14.487], [5.514, 5.075, 15.817], [6.586, 9.262, 14.529], [5.918, 9.7, 21.109], [5.58, 7.963, 14.833], [7.36, 2.009, 18.788], [2.275, 3.086, 18.45], [5.943, 4.193, 20.929], [3.88, 0.049, 15.185]]}, "structure_after_r2SCAN": {"cell_angstrom": [10.5, 10.5, 30.0], "elements": "O O O O O O Si O O O O Si O Si O O O O O O Si Si O O O Si O O Si Si O O Si O O O Si Si O O O Si O Si O Si O O O O O Si Si Si O O Si Si O Si O Si O Si O O O Si O O O Si O Hf Hf O O Hf O Hf Hf O O Hf O O Hf O O O O O Hf Hf Hf O O O O O O Hf O Hf O O O Hf O Hf O Hf Hf Hf O O Hf O O O O O O Hf O O O O O O O O Hf O O O Hf Hf O O Hf Hf O O O O O O Sn O Sn O Sn O O Tc O O O O Sn O Sn O Tc O O O Sn O O", "tags": "011100101001001010101011100101000010110010110100011001110010010011011101122211221122222221111111222122221222111221111121211112221121122121222111111111111111111111111111111", "positions_angstrom": [[5.513, 0.102, 5.538], [9.604, 0.908, 9.922], [7.929, 8.087, 11.129], [6.672, 6.153, 9.26], [1.048, 9.253, 6.301], [4.401, 6.578, 8.426], [4.374, 3.399, 9.675], [0.268, 1.223, 5.497], [7.915, 7.964, 14.157], [9.171, 1.807, 7.483], [7.974, 6.078, 5.369], [3.02, 10.305, 13.971], [6.774, 4.021, 6.347], [9.333, 6.546, 8.11], [0.309, 9.361, 10.696], [2.059, 8.61, 8.615], [10.107, 6.492, 12.069], [5.366, 3.629, 8.428], [9.486, 6.578, 9.684], [2.837, 3.448, 8.988], [5.575, 7.368, 9.151], [8.251, 4.642, 6.147], [7.62, 5.551, 11.427], [8.81, 3.387, 16.408], [9.33, 4.72, 18.716], [6.03, 10.327, 8.552], [4.247, 4.987, 6.384], [6.53, 10.321, 10.126], [10.263, 1.562, 8.635], [1.796, 8.91, 10.191], [8.074, 7.434, 7.556], [4.642, 2.486, 6.13], [9.298, 1.867, 5.863], [9.106, 3.44, 5.425], [2.798, 10.166, 10.532], [2.879, 0.58, 6.037], [7.268, 9.553, 11.364], [1.225, 6.211, 11.658], [4.71, 0.629, 8.011], [7.489, 8.835, 5.442], [5.684, 5.776, 12.892], [4.408, 0.924, 6.421], [1.922, 7.45, 10.884], [3.087, 1.146, 11.185], [7.22, 0.104, 7.498], [6.076, 5.768, 10.803], [5.75, 8.758, 8.315], [9.016, 5.047, 7.536], [2.831, 7.26, 6.481], [1.863, 2.206, 11.01], [0.267, 0.824, 12.486], [1.318, 0.357, 6.417], [1.547, 7.996, 7.208], [1.54, 3.442, 9.991], [5.004, 4.519, 10.724], [1.309, 4.844, 10.77], [7.268, 7.373, 6.122], [4.265, 6.544, 6.804], [6.937, 4.658, 18.048], [5.257, 3.793, 6.816], [1.049, 0.831, 7.954], [8.442, 4.654, 17.392], [5.643, 7.14, 6.162], [7.098, 10.354, 5.886], [4.35, 1.967, 10.509], [5.299, 7.284, 10.786], [0.276, 7.023, 7.49], [9.983, 0.131, 11.285], [2.879, 8.772, 13.448], [0.252, 3.045, 9.128], [8.124, 0.929, 5.225], [8.773, 6.68, 11.115], [9.587, 1.657, 20.582], [0.971, 1.641, 24.008], [0.972, 6.896, 24.006], [6.224, 2.794, 24.429], [9.83, 9.589, 20.749], [8.036, 1.438, 16.458], [9.725, 8.045, 24.431], [9.722, 9.481, 22.902], [8.019, 0.552, 20.219], [8.3, 7.217, 19.516], [2.717, 8.043, 24.432], [7.971, 6.897, 24.011], [7.971, 0.392, 22.421], [4.471, 0.391, 22.419], [2.722, 4.23, 22.909], [6.222, 8.045, 24.438], [9.722, 5.603, 24.38], [4.472, 3.922, 17.864], [5.282, 9.949, 18.234], [1.434, 2.637, 19.623], [10.006, 4.882, 15.052], [4.564, 0.003, 20.225], [6.456, 8.27, 19.025], [8.138, 9.604, 18.637], [7.975, 3.118, 22.615], [4.472, 5.643, 22.424], [0.975, 5.634, 22.426], [6.091, 7.301, 17.319], [0.973, 3.108, 22.617], [4.471, 6.894, 24.01], [6.219, 0.354, 24.376], [2.721, 9.478, 22.901], [0.763, 6.756, 19.261], [0.972, 8.358, 22.608], [2.724, 5.601, 24.381], [6.223, 4.234, 22.905], [1.595, 0.178, 14.746], [4.091, 6.539, 20.432], [9.666, 4.562, 20.942], [6.221, 9.482, 22.907], [9.725, 4.232, 22.908], [7.912, 5.347, 20.207], [1.519, 4.576, 17.821], [10.012, 0.567, 16.223], [0.821, 4.781, 19.891], [6.168, 1.413, 20.407], [2.72, 2.79, 24.437], [6.032, 1.897, 16.689], [4.472, 3.116, 22.62], [4.314, 8.423, 19.948], [10.647, 8.22, 17.22], [6.06, 2.813, 18.967], [8.404, 1.579, 14.499], [9.721, 0.351, 24.375], [4.473, 8.365, 22.622], [0.971, 0.384, 22.423], [5.989, 6.457, 20.028], [2.654, 10.29, 20.761], [7.971, 5.644, 22.427], [10.945, 3.244, 14.563], [1.708, 6.684, 17.399], [9.722, 2.793, 24.434], [6.22, 5.603, 24.379], [2.714, 4.89, 20.658], [7.972, 1.648, 24.004], [9.838, 8.453, 19.064], [7.971, 8.365, 22.62], [2.72, 0.349, 24.373], [4.471, 1.644, 24.005], [0.825, 0.786, 20.379], [2.617, 1.24, 16.962], [8.523, 10.364, 11.926], [2.021, 5.989, 13.037], [6.23, 3.122, 13.234], [2.471, 8.434, 16.312], [3.498, 6.418, 18.456], [1.141, 9.98, 16.725], [6.23, 9.55, 12.679], [4.562, 0.599, 16.831], [8.862, 5.838, 16.394], [4.97, 5.74, 17.151], [0.901, 6.266, 15.454], [3.309, 0.844, 12.762], [6.581, 4.637, 13.821], [0.726, 10.208, 18.671], [3.43, 5.978, 15.875], [6.922, 10.011, 15.658], [4.192, 1.718, 18.949], [2.561, 7.162, 14.543], [8.329, 4.886, 13.851], [10.368, 1.391, 14.325], [6.002, 4.77, 15.438], [6.55, 8.908, 14.373], [6.418, 9.499, 20.766], [5.299, 7.857, 14.755], [7.83, 1.885, 18.518], [2.722, 2.944, 18.151], [6.436, 4.017, 20.6], [4.302, -0.071, 14.983]]}, "run_times": ["melt and quench of 2 cells with the learned potential PET-MAD, 64 runs (171 atoms): 4,347 to 7,940 s each on 4 vCPUs (AMD EPYC).", "r²SCAN relaxation, 126 runs (171 atoms): 133 to 1,594 s each on 16 vCPUs (AMD EPYC, Intel Xeon).", "HSE06 single point, 4 runs (171 atoms): 742 to 1,314 s each on 16 vCPUs (AMD EPYC)."]}